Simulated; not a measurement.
{"formula": "Mg2Ru2Ga", "space_group": "P4/mbm", "property": "relaxed structure and formation energy", "method": {"name": "r²SCAN", "program": "dft", "known_error": "On alloys and other crystals with few anions or none in our tests, it missed measured formation enthalpies by 0.05 eV per atom and volumes by 1.5% on average. Its competing phases and elements may have used any of our builds. Put on one zero, their energies agreed within 0.13 meV per atom in nine of ten, but about one magnetic run in fifty ended in another state."}, "notes": ["A learned potential took the relaxation's first steps, and DFT finished it. No distortion of lower symmetry was looked for, except any that an order of spins or orbitals brings, so the crystal may be unstable against one.", "The hull is built from a list of measured and predicted phases of these elements, in the same method. Most of those were relaxed by a learned potential and then loosely by DFT, which in a few left the potential's cell as it was.", "In our tests the cohesive energies of 22 transition metals missed by 0.4 eV per atom on average, and a compound carries its elements' errors in proportion.", "The states at the Fermi level are averaged over about 0.1 eV.", "The formation energy is relative to hcp Mg, hcp Ru and α-Ga.", "Our list of phases has no other structure of this formula, so none was compared.", "The calculation leaves out spin–orbit coupling, which is strong on Ru, and can change or remove the moments, and with them the order and any gap.", "r²SCAN can give a metal moments that are too large, or that the real one lacks, and can choose the wrong order."], "structure": {"cell": {"a": 6.314, "c": 4.217}, "sites": [["Mg", "4g", 0.1661, 0.6661, 0], ["Ru", "4h", 0.3646, 0.8646, 0.5], ["Ga", "2b", 0, 0, 0.5]], "relaxed_in": "r²SCAN", "before_relaxation": {"source": "a calculated one from the Alexandria database", "space_group": "P4/mbm", "cell": {"a": 6.353, "c": 4.229}, "sites": [["Mg", "4g", 0.1673, 0.6673, 0], ["Ru", "4h", 0.3637, 0.8637, 0.5], ["Ga", "2b", 0, 0, 0.5]]}}, "values": {"formation_energy_eV_per_atom": -0.163, "energy_above_hull_meV_per_atom": 68, "cohesive_energy_eV_per_atom": 3.93, "band_gap_eV": 0.0, "states_at_fermi_level_per_eV_per_atom": 0.56, "unenhanced_sommerfeld_coefficient_mJ_per_K2_per_mol_of_atoms": 1.32, "density_g_per_cm3": 6.33, "volume_Å3_per_atom": 16.81, "magnetic_order": "ferromagnetic", "kind_of_order_is_decided_in_this_method": true, "net_moment_μB_per_formula_unit": 1.5, "dimensions_of_bonding": 3, "is_polar": false, "nearest_neighbours_Å": {"Ru–Ru": 2.42, "Ru–Ga": 2.46, "Mg–Ru": 2.75}, "neighbours": {"Mg": "6 Ru (2 at 2.75 and 4 at 2.85 Å), 5 Mg (1 at 2.97 and 4 at 3.33 Å) and 4 Ga at 3.16 Å", "Ru": "1 Ru at 2.42 Å, 2 Ga at 2.46 Å and 6 Mg (2 at 2.75 and 4 at 2.85 Å)", "Ga": "4 Ru at 2.46 Å and 8 Mg at 3.16 Å [distorted cuboctahedron]"}, "lowest_mixture_of_other_formulas": [{"formula": "Mg3Ru2", "space_group": "P4_132", "share_of_atoms": 0.5, "formation_energy_eV_per_atom": -0.138, "structure_is_from": "the Materials Project"}, {"formula": "MgRu2Ga2", "space_group": "P4/mbm", "share_of_atoms": 0.5, "formation_energy_eV_per_atom": -0.324, "structure_is_from": "OQMD"}], "energy_above_that_mixture_meV_per_atom": 68}, "run_times": {"relaxation_and_ground_state": ["The learned potential PET-MAD, first guess at the structure, which DFT may not use (10 atoms): 12 s on 4 vCPUs (AMD EPYC).", "r²SCAN single point, 10 runs (10 atoms): from 10 s (300 k-points, light settings) to 48 s (300 k-points, spin-polarised, light settings) on 4 vCPUs, summing to 4.0 min.", "r²SCAN single point, 8 runs (20 atoms, spin-polarised): from 10 s (150 k-points, light settings) to 40 s (160 k-points, light settings) on 16 vCPUs (AMD EPYC), summing to 2.2 min.", "r²SCAN relaxation, 2 runs (spin-polarised): 13 s (10 atoms, 216 k-points, 5 steps) and 24 s (20 atoms, 256 k-points, 4 steps) on 16 vCPUs (AMD EPYC).", "r²SCAN single point with band energies (10 atoms, 512 k-points, bands at 153 k-points, spin-polarised): 16 s on 16 vCPUs (AMD EPYC).", "Together these used 66 vCPU-minutes."]}}